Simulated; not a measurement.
{"material": "amorphous Si₀.₉La₀.₁O₁.₆₇N₀.₁₉ on GaN", "family": "amorphous insulators on GaN and silicon carbide", "design": {"channel": "GaN", "host": "Si", "guest": "La", "share": 0.1, "nitrogen": 0.1}, "what": "one cell of amorphous Si₀.₉La₀.₁O₁.₆₇N₀.₁₉", "formula": "La4N8O66Si36", "method": "Quenched from the melt with the learned potential PET-MAD, which also gave the vibrations, and relaxed with its cell in r²SCAN (our DFT code). The gap with vibrations is from one snapshot, so its difference from the gap at rest is noisy. A gap is at Γ. It passes over one filled level for every 20 anions, and up to as many empty ones that are spread over fewer than ten atoms. The optical permittivity is from r²SCAN in VASP.", "check_against_measurements": {"summary": "Barriers for holes were compared with 18 photoemission values from three groups, mostly of simple oxides on GaN. A change of insulator within one group's values was 0.63 eV off, against 1.03 eV for predicting no change, but among the metal oxides alone it was hardly better than predicting no change. Barriers for electrons failed the same check (1.6 eV off, no better than no change), and oxynitrides, the interface's own dipole and the other properties are unchecked.", "properties": {"barrier for holes": {"bar": "missed, with an error in a change of 0.63 eV, where 0.5 was allowed and predicting no change gives 1.03", "least_change_taken_as_resolved": "0.65 eV"}}, "failed": {"barrier for electrons": "an error in a change of 1.63 eV, against a bar of 0.50 and 1.60 for predicting no change"}}, "known_limit": "Against 12 measured cases on GaN and SiC, ten of this method's conduction edges were within about 0.8 eV, as often high as low. MgO's was about 3 eV too low, and that of an oxide of Al and Ti 1.5 eV too high. So a change in the barrier for electrons between insulators was no better than predicting none.", "caveats": ["By our own rule, a cell is partly crystallised if its cations' strongest Bragg peak is over half a perfect crystal's. Glassy ones have 0.15 to 0.4 of it, and some lie between.", "The hybrid's gaps of these glasses can miss those of real films by about 2 eV either way. Silica's is 9.9 eV against a measured 8.9 (Afanas'ev and Stesmans, 2000), and MgO's barriers on GaN are 2.3 eV for holes and 0.1 for electrons, against a measured 1.2 and 2.8 (Supardan and colleagues, 2019)."], "quench_ps": 13.8, "partly_crystallised": false, "density_g_cm3": 2.656, "optical_permittivity_zz": 2.426, "gap_ev": {"r2scan": 3.987, "hse06": 5.037, "dielectric_dependent_pbe0": 7.302, "dielectric_dependent_pbe0_with_vibrations": 7.392}, "cations": {"La": {"anions_around": 6.25, "median_bond_angstrom": 2.556}, "Si": {"anions_around": 3.972, "median_bond_angstrom": 1.63}}, "largest_force_left_ev_angstrom": 0.04, "structure_from_learned_potential": {"lattice_angstrom": [[11.983, 0.0, 0.0], [0.0, 11.983, 0.0], [0.0, 0.0, 11.983]], "sites_fractional": [["Si", 0.9313, 0.6136, 0.4972], ["Si", 0.5262, 0.8886, 0.2931], ["Si", 0.9084, 0.0573, 0.9341], ["La", 0.7532, 0.8039, 0.5285], ["Si", 0.8694, 0.8459, 0.0454], ["O", 0.3377, 0.4688, 0.1021], ["O", 0.6396, 0.0647, 0.8195], ["O", 0.5928, 0.9371, 0.18], ["Si", 0.0448, 0.4225, 0.9204], ["O", 0.2051, 0.806, 0.1752], ["O", 0.9121, 0.7373, 0.4573], ["O", 0.3081, 0.4361, 0.737], ["Si", 0.5072, 0.3151, 0.2977], ["O", 0.3411, 0.054, 0.8524], ["O", 0.5913, 0.2973, 0.4109], ["O", 0.1297, 0.4978, 0.1564], ["O", 0.2456, 0.7951, 0.3901], ["O", 0.5075, 0.3408, 0.0397], ["O", 0.4885, 0.7544, 0.6739], ["La", 0.5457, 0.0952, 0.4918], ["O", 0.3477, 0.267, 0.868], ["Si", 0.6047, 0.7225, 0.7489], ["La", 0.0677, 0.6832, 0.9604], ["Si", 0.5407, 0.216, 0.0769], ["O", 0.6538, 0.179, 0.0128], ["O", 0.039, 0.7674, 0.7731], ["Si", 0.961, 0.347, 0.6914], ["N", 0.8848, 0.7777, 0.924], ["O", 0.0238, 0.1099, 0.9756], ["Si", 0.9174, 0.837, 0.8014], ["O", 0.1756, 0.7557, 0.5919], ["Si", 0.4953, 0.5695, 0.9048], ["Si", 0.06, 0.2273, 0.3531], ["O", 0.8008, 0.9972, 0.2609], ["O", 0.5499, 0.2128, 0.2131], ["O", 0.7792, 0.4009, 0.3636], ["N", 0.9946, 0.1009, 0.3501], ["Si", 0.6204, 0.9733, 0.7227], ["O", 0.8641, 0.4444, 0.6939], ["Si", 0.0518, 0.3841, 0.1566], ["O", 0.66, 0.2822, 0.8152], ["Si", 0.7138, 0.8937, 0.233], ["O", 0.8728, 0.8586, 0.6779], ["Si", 0.5838, 0.3695, 0.7454], ["Si", 0.2591, 0.5253, 0.8223], ["N", 0.1732, 0.2451, 0.439], ["O", 0.4206, 0.8084, 0.2564], ["O", 0.3395, 0.8884, 0.5611], ["N", 0.122, 0.9568, 0.5008], ["Si", 0.1376, 0.0528, 0.0183], ["Si", 0.2172, 0.855, 0.5087], ["O", 0.176, 0.9449, 0.9405], ["O", 0.3604, 0.5873, 0.8849], ["O", 0.2562, 0.4199, 0.3036], ["O", 0.0379, 0.3444, 0.0301], ["O", 0.9255, 0.2234, 0.6561], ["Si", 0.3429, 0.1539, 0.9416], ["O", 0.2537, 0.2424, 0.664], ["O", 0.3138, 0.8577, 0.7775], ["O", 0.4762, 0.2996, 0.6924], ["O", 0.8934, 0.9674, 0.4568], ["O", 0.4869, 0.9733, 0.6866], ["O", 0.6577, 0.4228, 0.6451], ["N", 0.6508, 0.8379, 0.3505], ["O", 0.4434, 0.1363, 0.0281], ["O", 0.0942, 0.2765, 0.2288], ["O", 0.7811, 0.8145, 0.1425], ["O", 0.2853, 0.3947, 0.5176], ["Si", 0.8523, 0.0669, 0.3646], ["Si", 0.028, 0.9681, 0.4028], ["Si", 0.1845, 0.3147, 0.5684], ["N", 0.7587, 0.1583, 0.4125], ["O", 0.0135, 0.6116, 0.6073], ["O", 0.5577, 0.6817, 0.8684], ["O", 0.396, 0.2628, 0.3639], ["O", 0.4766, 0.9887, 0.3707], ["O", 0.827, 0.1533, 0.8886], ["Si", 0.2587, 0.5069, 0.2029], ["Si", 0.0996, 0.6885, 0.676], ["Si", 0.4052, 0.8621, 0.6761], ["Si", 0.2421, 0.9669, 0.8195], ["O", 0.9643, 0.3122, 0.3992], ["O", 0.1787, 0.6168, 0.7614], ["O", 0.9419, 0.9732, 0.8317], ["O", 0.1549, 0.0132, 0.7327], ["N", 0.7001, 0.6439, 0.6881], ["O", 0.9335, 0.4233, 0.2106], ["O", 0.9725, 0.534, 0.9355], ["O", 0.015, 0.3455, 0.8164], ["O", 0.8083, 0.56, 0.527], ["O", 0.8535, 0.9806, 0.0293], ["Si", 0.7232, 0.2858, 0.3958], ["Si", 0.6929, 0.1711, 0.8839], ["La", 0.991, 0.0438, 0.646], ["Si", 0.9135, 0.423, 0.3436], ["O", 0.5356, 0.4658, 0.8263], ["O", 0.9719, 0.5307, 0.3973], ["O", 0.0737, 0.3756, 0.6133], ["O", 0.2903, 0.6284, 0.249], ["N", 0.5085, 0.4397, 0.2462], ["O", 0.2294, 0.15, 0.0146], ["O", 0.6777, 0.0018, 0.6038], ["Si", 0.4743, 0.4516, 0.1137], ["Si", 0.2834, 0.3307, 0.3966], ["O", 0.1194, 0.0046, 0.1425], ["O", 0.0354, 0.8791, 0.3025], ["Si", 0.0916, 0.8791, 0.1825], ["Si", 0.3472, 0.307, 0.7394], ["Si", 0.756, 0.5216, 0.6483], ["Si", 0.2954, 0.7609, 0.2706], ["O", 0.1747, 0.4713, 0.9131], ["O", 0.9995, 0.8208, 0.0993], ["O", 0.6543, 0.8505, 0.7667], ["O", 0.523, 0.5517, 0.0347]]}, "structure_after_r2scan": {"lattice_angstrom": [[11.785, 0.069, -0.083], [0.069, 11.973, -0.149], [-0.083, -0.149, 12.119]], "sites_fractional": [["Si", 0.9266, 0.6111, 0.4952], ["Si", 0.5207, 0.8936, 0.2942], ["Si", 0.9123, 0.0565, 0.9324], ["La", 0.7456, 0.8012, 0.5279], ["Si", 0.8627, 0.8506, 0.0406], ["O", 0.3361, 0.4603, 0.1032], ["O", 0.6364, 0.0753, 0.8167], ["O", 0.5822, 0.9402, 0.1809], ["Si", 0.0428, 0.418, 0.9204], ["O", 0.2018, 0.8012, 0.1757], ["O", 0.9073, 0.7355, 0.4584], ["O", 0.3062, 0.4305, 0.7425], ["Si", 0.5096, 0.321, 0.2954], ["O", 0.3481, 0.0477, 0.8599], ["O", 0.5883, 0.3044, 0.413], ["O", 0.1263, 0.4919, 0.1566], ["O", 0.2395, 0.7855, 0.3906], ["O", 0.5199, 0.3483, 0.0405], ["O", 0.4941, 0.7538, 0.6743], ["La", 0.5468, 0.0979, 0.4915], ["O", 0.3466, 0.2618, 0.8696], ["Si", 0.6083, 0.7262, 0.7562], ["La", 0.058, 0.6782, 0.957], ["Si", 0.5536, 0.2238, 0.0765], ["O", 0.6673, 0.1855, 0.0117], ["O", 0.033, 0.7615, 0.7715], ["Si", 0.9661, 0.3449, 0.688], ["N", 0.8775, 0.78, 0.9199], ["O", 0.0283, 0.1081, 0.9785], ["Si", 0.9123, 0.8359, 0.7991], ["O", 0.1722, 0.753, 0.5938], ["Si", 0.4947, 0.5761, 0.9097], ["Si", 0.0611, 0.225, 0.3499], ["O", 0.7953, 0.0054, 0.2573], ["O", 0.5652, 0.2221, 0.2114], ["O", 0.775, 0.4003, 0.357], ["N", 0.9938, 0.1002, 0.3516], ["Si", 0.6172, 0.9766, 0.7255], ["O", 0.8702, 0.4454, 0.6903], ["Si", 0.0501, 0.3771, 0.1536], ["O", 0.6703, 0.2915, 0.8194], ["Si", 0.7083, 0.9007, 0.2306], ["O", 0.8678, 0.8605, 0.6768], ["Si", 0.5878, 0.3749, 0.7513], ["Si", 0.2568, 0.5239, 0.8246], ["N", 0.1771, 0.2439, 0.4348], ["O", 0.4171, 0.8077, 0.2613], ["O", 0.3402, 0.878, 0.5599], ["N", 0.1198, 0.9523, 0.5009], ["Si", 0.1435, 0.0494, 0.0216], ["Si", 0.2144, 0.8476, 0.509], ["O", 0.1805, 0.9414, 0.9417], ["O", 0.3573, 0.5904, 0.8872], ["O", 0.2527, 0.4236, 0.308], ["O", 0.0393, 0.3388, 0.0266], ["O", 0.9282, 0.2225, 0.6493], ["Si", 0.3488, 0.1518, 0.9455], ["O", 0.2623, 0.2371, 0.6594], ["O", 0.3146, 0.8536, 0.776], ["O", 0.4816, 0.2985, 0.7003], ["O", 0.8895, 0.9672, 0.4524], ["O", 0.482, 0.9737, 0.6884], ["O", 0.6574, 0.4276, 0.6509], ["N", 0.6505, 0.849, 0.349], ["O", 0.4546, 0.1435, 0.0289], ["O", 0.0934, 0.2708, 0.2262], ["O", 0.7746, 0.8224, 0.137], ["O", 0.2937, 0.3898, 0.5171], ["Si", 0.8495, 0.0687, 0.3649], ["Si", 0.026, 0.9668, 0.4017], ["Si", 0.1923, 0.3105, 0.5658], ["N", 0.756, 0.1606, 0.4187], ["O", 0.0125, 0.6067, 0.6027], ["O", 0.5569, 0.6873, 0.8725], ["O", 0.3966, 0.2632, 0.3508], ["O", 0.4676, 0.9945, 0.3707], ["O", 0.8346, 0.1537, 0.8812], ["Si", 0.2573, 0.5022, 0.2033], ["Si", 0.0972, 0.6844, 0.6746], ["Si", 0.4054, 0.8593, 0.6758], ["Si", 0.2456, 0.9643, 0.8229], ["O", 0.9646, 0.3131, 0.3943], ["O", 0.1761, 0.6123, 0.7594], ["O", 0.946, 0.9693, 0.8323], ["O", 0.1576, 0.0143, 0.7377], ["N", 0.7079, 0.6477, 0.698], ["O", 0.929, 0.4166, 0.2056], ["O", 0.9635, 0.5265, 0.9376], ["O", 0.0193, 0.3418, 0.8132], ["O", 0.803, 0.5596, 0.5284], ["O", 0.8505, 0.9854, 0.0246], ["Si", 0.7215, 0.2878, 0.3962], ["Si", 0.6992, 0.1775, 0.8823], ["La", 0.9906, 0.0403, 0.6476], ["Si", 0.9107, 0.4211, 0.3371], ["O", 0.5371, 0.4706, 0.8328], ["O", 0.9658, 0.5306, 0.3925], ["O", 0.0806, 0.3721, 0.6131], ["O", 0.2915, 0.6248, 0.2461], ["N", 0.5092, 0.4456, 0.2472], ["O", 0.2373, 0.1456, 0.0218], ["O", 0.674, 0.9995, 0.607], ["Si", 0.4766, 0.4566, 0.1151], ["Si", 0.2852, 0.3307, 0.3936], ["O", 0.1218, 0.0021, 0.1431], ["O", 0.0317, 0.8795, 0.2984], ["Si", 0.0886, 0.8786, 0.1805], ["Si", 0.3501, 0.3022, 0.7437], ["Si", 0.7586, 0.5242, 0.6518], ["Si", 0.2919, 0.7568, 0.2717], ["O", 0.1713, 0.4747, 0.9148], ["O", 0.995, 0.8231, 0.0946], ["O", 0.653, 0.8569, 0.7753], ["O", 0.5178, 0.5602, 0.0396]]}, "run_times": ["r²SCAN and HSE06 on the channel's crystal in our DFT code (4 atoms): 11 s on 16 vCPUs (Intel Xeon).", "melt, quench and vibrations of the glass with PET-MAD, 6 runs (114 atoms): 1,972 to 2,677 s each on 4 vCPUs (AMD EPYC).", "r²SCAN relaxation of the glass in our DFT code, 6 runs (114 atoms): 191 to 504 s each on 16 vCPUs (Intel Xeon).", "levels of the glass in our DFT code, once with HSE06 and twice with dielectric-dependent PBE0, 6 runs (114 atoms): 348 to 663 s each on 16 vCPUs (Intel Xeon).", "melt and quench of the insulator on the channel with PET-MAD, 10 runs (297 atoms): 982 to 4,004 s each on 16 vCPUs (AMD EPYC).", "r²SCAN relaxation of the stack in our DFT code, 10 runs (387 atoms): 355 to 2,331 s each on 16 vCPUs (Intel Xeon)."]}